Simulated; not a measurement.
{"material": "amorphous Si₅₉B₄₁ oxide", "family": "silicate glasses and oxynitrides", "design": {"base": "Si", "second": "B", "second_percent": 41, "third": null, "third_percent": 0, "fourth": null, "fourth_percent": 0, "nitrogen": 0}, "nominal_atomic_percent": {"B": 14.67, "O": 64.22, "Si": 21.11}, "method": "One cell of this glass, which learned potentials quenched from the melt and DFT then relaxed. One cell's values scatter about the glass's. Springs kept the hot anions from pairing. So fast a quench leaves more disorder than a real glass has, and the composition may really crystallise or unmix. VASP then calculated the cells in r²SCAN+rVV10 at one k-point, without spin. A cell counts as relaxed if no force is over 0.15 eV/Å. A learned potential proposes how the ions follow a strain or a field, and directions in which it slides are pinned. That can leave one cell's modulus a fifth too high. The moduli are Voigt's averages, an upper bound. Neighbours are counted within 1.32 times the cation's usual distance to its three nearest anions, and their means are over the cations. The mean bond length averages each kind of bond's median. The formation energy is from the elements' crystals and molecules, whose runs had their own cutoff and k-meshes, with no correction. The electrons' responses are plain r²SCAN's. The spectrum is of independent electrons on a finer mesh, with the empty bands raised by HSE06's shift. Tauc's line is fitted where α is 30,000 to 200,000 per cm, and no gap is given where it ends well below the cells' lowest transitions. The index is at 633 nm, from ε∞ in a finite field, with that spectrum's dispersion.", "check_against_measurements": {"summary": "Against measurements on dense films and bulk glasses of oxides and oxynitrides, this method's mean error, and its root-mean-square error in a change, were: density 1% low and 5% (45 cases); Young's modulus 18% low and 21% (29 cases); index 1% high and 3% (34 cases); dielectric constant κ 3% low and 37% (76 cases); Tauc gap 13% low and 23% (31 cases, and 1 with no value). Over amorphous materials of all sorts, they were 1% high and 2% for 50 bond lengths, and 1% high and 13% for 53 coordination numbers. No formation energy or thermal conductivity was compared.", "properties": {"density": {"bar": "met", "least_change_taken_as_resolved": "12%"}, "Young's modulus": {"bar": "missed, with an error in a change of 21% (23% among films), against a bar of 11% and 64% for predicting no change", "least_change_taken_as_resolved": "26%"}, "refractive index": {"bar": "missed, with an error in a change of 4.1% among films, against a bar of 3.5% and 19% for predicting no change", "least_change_taken_as_resolved": "7%"}, "dielectric constant κ": {"bar": "missed, with an error in a change of 37% (45% among films), against a bar of 15% and 90% for predicting no change", "least_change_taken_as_resolved": "45%"}, "Tauc gap": {"bar": "missed, with an error in a change of 23%, against a bar of 9% and 39% for predicting no change", "least_change_taken_as_resolved": "26%"}, "mean bond length": {"bar": "missed, with an error in a change of 2.7% among films, against a bar of 2% and 22% for predicting no change", "least_change_taken_as_resolved": "4%"}, "mean coordination number": {"bar": "missed, with an error in a change of 13% (15% among films), against a bar of 10% and 69% for predicting no change", "least_change_taken_as_resolved": "17%"}}}, "atoms_in_the_cell": {"B": 14, "O": 63, "Si": 21}, "density_g_per_cm3": 2.07, "youngs_modulus_gpa": 45.393, "mean_coordination": 3.6, "mean_bond_length_angstrom": 1.536, "formation_energy_ev_per_atom": -2.789, "static_dielectric_constant": 3.545, "refractive_index": 1.457, "tauc_gap_ev": 8.355, "bulk_modulus_gpa": 28.172, "shear_modulus_gpa": 18.43, "electronic_dielectric_constant": 2.101, "hse06_gap_between_levels_at_gamma_ev": 7.491, "failures": [], "structure_from_the_learned_potential": {"cubic_cell_side_angstrom": 11.216, "positions_angstrom": {"B": [[8.862, 5.612, 10.081], [4.702, 10.263, 8.611], [0.49, 8.469, 10.72], [3.273, 0.219, 6.86], [8.978, 7.389, 2.334], [5.719, 0.906, 9.332], [10.948, 5.692, 6.995], [3.968, 8.147, 9.383], [2.62, 9.843, 5.092], [7.038, 0.885, 5.404], [10.553, 10.202, 9.493], [8.728, 3.623, 8.501], [0.11, 1.402, 5.883], [0.914, 8.183, 4.456]], "O": [[7.487, 3.827, 7.965], [10.818, 3.5, 1.563], [4.075, 0.074, 7.941], [0.908, 10.744, 2.559], [11.03, 8.55, 5.201], [8.343, 5.347, 0.091], [3.06, 10.6, 4.045], [8.281, 3.138, 1.745], [6.699, 1.348, 8.497], [0.982, 4.221, 3.712], [3.143, 0.616, 1.743], [7.143, 2.072, 6.001], [10.028, 1.225, 2.524], [6.418, 4.986, 1.781], [5.317, 8.246, 1.367], [3.673, 8.817, 10.553], [2.689, 10.317, 6.352], [7.805, 7.775, 1.77], [5.079, 3.041, 7.294], [3.964, 5.079, 3.096], [10.716, 5.263, 5.709], [2.167, 3.12, 1.585], [4.884, 1.795, 9.965], [0.785, 7.478, 3.3], [2.981, 9.161, 1.835], [3.361, 3.972, 5.606], [6.71, 3.379, 10.909], [3.049, 1.482, 6.393], [9.387, 2.472, 8.175], [5.601, 10.749, 9.514], [10.016, 6.96, 1.577], [1.91, 4.98, 10.065], [3.399, 6.609, 0.586], [4.444, 8.933, 8.376], [5.986, 6.849, 3.511], [1.085, 5.602, 1.507], [0.069, 0.918, 7.157], [4.39, 4.481, 10.465], [9.119, 7.448, 3.702], [0.532, 2.698, 9.233], [0.169, 9.781, 10.506], [11.214, 0.555, 4.814], [9.301, 4.567, 9.294], [10.353, 0.334, 9.411], [6.279, 10.974, 5.802], [0.339, 7.536, 9.726], [0.517, 4.981, 7.841], [2.685, 3.517, 8.089], [0.256, 2.755, 5.769], [4.682, 2.663, 1.152], [9.026, 6.904, 9.672], [6.487, 9.398, 3.482], [3.78, 2.424, 3.568], [5.772, 4.193, 4.314], [9.825, 9.968, 3.382], [9.935, 9.256, 8.687], [10.375, 6.876, 7.392], [3.767, 6.793, 9.253], [0.927, 8.101, 0.729], [8.356, 9.263, 5.397], [7.788, 0.479, 4.31], [2.142, 8.576, 4.865], [9.708, 3.486, 3.949]], "Si": [[7.481, 4.208, 0.842], [4.14, 3.865, 4.21], [0.41, 7.022, 1.807], [10.793, 0.055, 3.321], [2.52, 10.553, 2.511], [10.203, 7.636, 8.811], [5.117, 3.102, 10.883], [3.535, 2.967, 6.869], [6.599, 2.575, 7.441], [7.212, 10.174, 4.682], [5.612, 5.331, 3.127], [9.674, 2.801, 2.465], [10.731, 1.63, 8.522], [9.602, 8.778, 4.479], [6.402, 8.08, 2.534], [11.016, 3.956, 4.795], [3.794, 8.19, 0.826], [1.002, 4.109, 2.082], [3.334, 5.711, 10.422], [3.417, 2.182, 2.006], [1.37, 4.048, 8.839]]}}, "structure_relaxed_by_dft": {"cubic_cell_side_angstrom": 11.195, "positions_angstrom": {"B": [[8.857, 5.598, 10.089], [4.708, 10.24, 8.598], [0.496, 8.466, 10.709], [3.27, 0.219, 6.853], [8.967, 7.375, 2.314], [5.713, 0.906, 9.316], [10.932, 5.691, 6.982], [3.945, 8.128, 9.357], [2.633, 9.822, 5.081], [7.037, 0.897, 5.381], [10.503, 10.194, 9.498], [8.714, 3.627, 8.478], [0.128, 1.389, 5.88], [0.927, 8.14, 4.446]], "O": [[7.469, 3.836, 7.944], [10.779, 3.483, 1.558], [4.094, 0.081, 7.921], [0.92, 10.73, 2.561], [11.018, 8.497, 5.196], [8.348, 5.322, 0.125], [3.074, 10.59, 4.04], [8.24, 3.124, 1.774], [6.688, 1.356, 8.474], [0.99, 4.197, 3.689], [3.154, 0.611, 1.725], [7.133, 2.085, 5.977], [10.003, 1.212, 2.532], [6.385, 4.98, 1.776], [5.312, 8.239, 1.337], [3.635, 8.801, 10.526], [2.695, 10.289, 6.345], [7.791, 7.759, 1.751], [5.061, 3.037, 7.264], [3.93, 5.088, 3.086], [10.723, 5.262, 5.69], [2.152, 3.097, 1.555], [4.87, 1.792, 9.943], [0.799, 7.419, 3.298], [2.984, 9.141, 1.844], [3.322, 3.977, 5.597], [6.703, 3.373, 10.885], [3.023, 1.482, 6.393], [9.372, 2.478, 8.133], [5.601, 10.724, 9.508], [10.014, 6.968, 1.556], [1.893, 4.968, 10.064], [3.4, 6.592, 0.589], [4.442, 8.912, 8.358], [5.96, 6.851, 3.497], [1.079, 5.576, 1.475], [0.087, 0.913, 7.159], [4.381, 4.471, 10.429], [9.096, 7.419, 3.688], [0.521, 2.692, 9.234], [0.141, 9.775, 10.517], [0.008, 0.54, 4.814], [9.278, 4.557, 9.288], [10.306, 0.347, 9.407], [6.266, 10.962, 5.773], [0.35, 7.539, 9.705], [0.503, 4.967, 7.835], [2.673, 3.513, 8.088], [0.279, 2.744, 5.757], [4.681, 2.673, 1.152], [9.022, 6.893, 9.682], [6.489, 9.393, 3.455], [3.746, 2.431, 3.558], [5.736, 4.192, 4.308], [9.822, 9.927, 3.38], [9.894, 9.247, 8.683], [10.351, 6.87, 7.385], [3.745, 6.774, 9.228], [0.958, 8.087, 0.73], [8.346, 9.242, 5.392], [7.802, 0.479, 4.295], [2.152, 8.56, 4.837], [9.695, 3.476, 3.955]], "Si": [[7.458, 4.194, 0.855], [4.102, 3.872, 4.202], [0.427, 7.002, 1.795], [10.778, 0.044, 3.323], [2.53, 10.538, 2.507], [10.18, 7.63, 8.805], [5.11, 3.098, 10.855], [3.512, 2.97, 6.858], [6.584, 2.583, 7.418], [7.209, 10.157, 4.667], [5.582, 5.332, 3.121], [9.642, 2.785, 2.473], [10.702, 1.628, 8.512], [9.59, 8.738, 4.477], [6.388, 8.073, 2.51], [11.013, 3.946, 4.788], [3.781, 8.179, 0.819], [0.993, 4.09, 2.058], [3.321, 5.697, 10.403], [3.413, 2.177, 1.99], [1.354, 4.041, 8.835]]}}, "run_times": ["melt and quench on the learned potential PET-MAD-S 1.6 (with VASP's single points, to correct its pressure), 2 runs (98 atoms): 6,881 to 7,261 s each on 4 vCPUs (AMD EPYC).", "r²SCAN+rVV10 relaxation in VASP, 6 runs (98 to 103 atoms): 209 to 1,478 s each on 16 vCPUs (AMD EPYC, Intel Xeon).", "r²SCAN response to a field in VASP, 4 runs (98 to 103 atoms): 693 to 1,328 s each on 16 vCPUs (AMD EPYC, Intel Xeon).", "r²SCAN response to a field in VASP (again, by damped steps, as the Born charges had missed their sum rule), 3 runs (98 to 103 atoms): 842 to 2,381 s each on 16 vCPUs (AMD EPYC, Intel Xeon).", "r²SCAN+rVV10 force constants in VASP, 4 runs (98 to 103 atoms): 321 to 613 s each on 16 vCPUs (AMD EPYC, Intel Xeon).", "r²SCAN+rVV10 elastic constants in VASP, 6 runs (98 to 103 atoms): 625 to 2,068 s each on 16 vCPUs (AMD EPYC, Intel Xeon).", "HSE06 levels in VASP, 4 runs (98 to 103 atoms): 84 to 139 s each on 16 vCPUs (AMD EPYC).", "r²SCAN optical spectrum in VASP, 4 runs (98 to 103 atoms): 345 to 473 s each on 16 vCPUs (AMD EPYC, Intel Xeon).", "melt and quench on the learned potential PET-MAD-S 1.6, 4 runs (98 to 103 atoms): 3,128 to 8,639 s each on 4 vCPUs (AMD EPYC, Intel Xeon)."]}